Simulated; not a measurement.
{"formula": "LaZnAsSe", "space_group": "R-3m", "property": "Bader charges", "method": {"name": "r²SCAN+rVV10, with Bader's analysis of the density", "program": "our DFT code", "known_error": "In our tests on over 100 crystals, our DFT code's and VASP's mean charges of an element differed by 0.01 e in the median, and by about 0.3 e at most, in perchlorates, where our DFT code's match a calculation with all the electrons."}, "notes": ["A Bader charge is not an oxidation state: in a salt it's usually smaller, and in an alloy it also counts how the atoms share the space.", "Our own script averages the atoms' charges, and gives any maximum of the density on a bond between two like atoms of a non-metal or metalloid to those atoms."], "caution": "The crystal's structure or ground state is in some doubt; see the notes after the results.", "values": {"mean_charges_e": {"La": 1.75, "Zn": 0.56, "As": -1.19, "Se": -1.12}, "mean_basin_volumes_Å3": {"La": 22.2, "Zn": 15.8, "As": 29.5, "Se": 38.4}}, "structure": {"cell": {"a": 4.312, "c": 39.488}, "sites": [["La", "6c", 0, 0, 0.093], ["Zn", "6c", 0, 0, 0.3096], ["As", "6c", 0, 0, 0.3745], ["Se", "6c", 0, 0, 0.2048]], "relaxed_in": "r²SCAN+rVV10", "starting_structure": "a calculated one from the Alexandria database"}, "ground_state": {"method": "r²SCAN+rVV10", "program": "our DFT code", "energy_above_hull_meV_per_atom": 128, "magnetic_order": "none"}, "notes_on_the_results": {"notes": ["The remaining notes are on the crystal's structure and ground state.", "In r²SCAN+rVV10, a gap as narrow as this crystal's is often half the real one, or less."]}, "run_times": {"this_property": ["Our DFT code, r²SCAN+rVV10 single point with Bader charges (8 atoms, 196 k-points): 22 s on 4 vCPUs (AMD EPYC)."]}}